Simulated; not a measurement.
{"formula": "LiMo6Se8", "space_group": "R-3", "property": "optical response and colour of a metal", "method": {"name": "r²SCAN", "program": "dft", "known_error": "In our tests on 21 metals, its reflectance near 633 nm missed the measured one by 4 percentage points in the median, but by 19 to 28 in copper, TiN and AuAl₂, and in an earlier test by 38 in VN."}, "notes": ["The spectrum is that of independent particles, without local fields or spin–orbit coupling. The free electrons' damping isn't calculated, but taken as 0.1 eV. The transitions between bands are smeared by 0.1 eV, and their lifetimes, which would smooth peaks and dips, are left out.", "A reflectance is a flat surface's at normal incidence, and the colour is that of its mirror reflection in daylight. They and ε are means over polarisations. The film is free-standing and has that mean ε, and the sunlight is AM1.5G. The sphere is far smaller than the wavelength, and a value for a range is a mean over photon energy. The dip is the lowest clear local minimum from 390 to 750 nm, and its place is only rough.", "The lowest plasmon is taken as the first energy at which ε₁ rises through zero with an ε₂ under 2, or under 5 if that zero is sharp. The strongest peak of energy loss can lie far higher. Over 8 eV ε₁ often grazes zero, so the plasmon can be many eV wide, and another zero could have counted. Its energy hasn't been tested against measurement."], "values": {"unscreened_plasma_energy_of_free_electrons_eV": 1.42, "least_unscreened_plasma_energy_over_polarisations_eV": 1.24, "polarisation_of_plasmon_and_onset": "across c", "lowest_plasmon_eV": 21.76, "interband_onset_eV": null, "reflectance_percent": {"450 nm": 38, "550 nm": 41, "633 nm": 40, "650 nm": 39}, "permittivity_at_633_nm": {"ε1": 17, "ε2": 8.3}, "dip_in_reflectance": {"wavelength_nm": 470, "reflectance_percent": 35}, "interband_ε2": {"0.5 eV": 25, "0.75 eV": 9.5, "1 eV": 5.5, "1.25 eV": 4.8, "1.5 eV": 3.0, "2 eV": 9.5, "3 eV": 12, "5 eV": 13}, "colour_CIELAB": {"L*": 70, "a*": -1, "b*": 4, "C*": 4}, "sunlight_absorbed_by_an_opaque_piece_percent": 63, "daylight_through_a_10_nm_film_percent": 33, "width_of_hyperbolic_range_eV": 0.0, "absorption_of_a_small_sphere_in_water_um2_per_um3": {"400 to 700 nm": 7.5, "700 to 1350 nm": 3.1}, "mean_interband_ε2_from_800_to_2500_nm": 8.0}, "structure": {"cell": {"a": 9.772, "c": 11.375}, "sites": [["Li", "3a", 0, 0, 0], ["Mo", "18f", 0.0162, 0.1647, 0.4018], ["Se", "6c", 0, 0, 0.2241], ["Se", "18f", 0.0099, 0.3784, 0.2525]], "relaxed_in": "r²SCAN", "starting_structure": "a calculated one from the Materials Project"}, "ground_state": {"method": "r²SCAN", "program": "dft", "energy_above_hull_meV_per_atom": 25, "magnetic_order": "none"}, "notes_on_the_results": {"notes": ["The free electrons' plasma energy is 1.42 eV (1.5 across c and 1.2 along c). The plasmon is given for light polarised across c, where the crystal conducts best. That polarisation's ε₁ first rises through zero at 0.20 eV, but with an ε₂ of 62 that is too damped to count as a plasmon. The lowest zero that is sharp, or has little loss, is the plasmon at 21.76 eV.", "Up to 8 eV, the mean ε₂ of the transitions between bands has local peaks of 12 at 2.3 eV and 15 at 3.5 eV. For light polarised across c, the ε₂ of the transitions between bands is already over 1 at 0.3 eV, the lowest energy that is looked at, so no onset is given. A clear window, in which it stays under 1 just above the plasmon, is looked for only where the plasmon lies under 5 eV.", "At 633 nm, depending on the polarisation, it reflects 42% across c and 35% along c, a contrast of 7 points.", "Between 0.5 and 5 eV, a small sphere of it in water absorbs with its most prominent peak at 0.75 eV, where its cross-section for each volume is 6.0 μm² per μm³ and ε is −0.11 + 9.9i for the polarisation that absorbs most. By 5 eV that cross-section has risen further, to 39. The sphere's plasmon needs ε₁ near −3.5 and a small ε₂.", "From 0.37 eV to 0.52 eV, ε₁ is negative for one polarisation and positive for another, and that is the widest of several such stretches. But to count as hyperbolic it has to be larger in size than ε₂ in both, and no such range is 0.05 eV wide. Within that stretch it comes nearest at 0.43 eV, where ε is −3.7 + 34i across c and 3.3 + 35i along c."]}, "run_times": {"this_property": ["r²SCAN single point with independent-particle optics (15 atoms, 196 k-points, 120 empty bands, k·p interpolation between the k-points): 86 min on 16 vCPUs (AMD EPYC)."]}}